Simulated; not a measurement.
{"formula": "CoGa3", "space_group": "P4_2/mnm", "property": "relaxed structure and ground state", "method": {"name": "BLYP", "program": "dft", "in_general": "The crystal is relaxed with density functional theory in a plane-wave PAW code, using BLYP, a GGA functional, with spin. DFT starts from a learned potential's guess (PET-MAD or PET-OMat) where that lies near the starting structure, and from the starting structure too where the guess goes far. A few collinear magnetic orders are tried wherever a moment survives, and the relaxation keeps the starting symmetry unless such an order lowers it. All this is at 0 K, for perfectly ordered crystals, without zero-point energy, spin–orbit coupling, a Hubbard U or long-range dispersion forces."}, "values": {"volume_Å3_per_atom": 17.03, "density_g_per_cm3": 6.54, "formation_energy_eV_per_atom": -0.164, "band_gap_eV": 0.0, "magnetic_order": "none"}, "structure": {"cell": {"a": 6.377, "c": 6.7}, "sites": [["Co", "4f", 0.1613, 0.1613, 0], ["Ga", "4c", 0, 0.5, 0], ["Ga", "8j", 0.3498, 0.3498, 0.2591]], "relaxed_in": "BLYP", "starting_structure": "a measured one from the Crystallography Open Database", "before_relaxation": {"space_group": "P4_2/mnm", "cell": {"a": 6.23, "c": 6.431}, "sites": [["Co", "4f", 0.1538, 0.1538, 0], ["Ga", "4c", 0, 0.5, 0], ["Ga", "8j", 0.348, 0.348, 0.2546]]}}, "measured": ["Measured at an unlisted temperature: a = 6.230 Å and c = 6.431 Å (Journal of Solid State Chemistry 164, 100, 2002; COD 1536084). The relaxed volume is 9.2% larger. In the measured cell, the relaxed fractional coordinates put every atom within 0.07 Å of its measured place. One Co atom's nearest Co in the measured crystal lies at 2.71 Å, and in the relaxed one those two lie 2.91 Å apart. Either the calculation or the measurement may be at fault, since published coordinates are often much less sure than the cell."], "notes_on_the_results": {"notes": ["Relaxed CoGa₃: space group P4_2/mnm, 16 atoms in the primitive cell, 17.03 Å³ per atom, 6.54 g/cm³", "Neighbours: Co has 8 Ga (2 at 2.39, 2 at 2.43 and 4 at 2.56 Å). Ga1 has 2 Co at 2.39 Å (180° apart) and 8 Ga (4 at 2.92 and 4 at 2.98 Å). Ga2 has 3 Co (1 at 2.43 and 2 at 2.56 Å) and 5 Ga (1 at 2.71, 2 at 2.92 and 2 at 2.98 Å). The shortest Co–Co distance is 2.91 Å.", "Formation energy: −0.164 eV per atom, from ferromagnetic hcp Co (space group P6_3/mmc) and α-Ga (space group Cmce).", "Magnetism: no moments. No lower state came from starting with parallel or opposed spins.", "Band gap (BLYP): none, as the valence and conduction bands overlap, by at least 0.47 eV. The density of states at the Fermi level, averaged over about 0.1 eV, is 0.30 per eV per atom."]}, "run_times": {"this_calculation": ["BLYP single point, 8 runs (16 atoms): from 7 s (128 k-points, light settings) to 70 s (128 k-points, spin-polarised, light settings) on 4 vCPUs (AMD EPYC), summing to 3.2 min.", "BLYP single point, 3 runs (32 atoms, spin-polarised, light settings): from 10 s (4×4×4 k-mesh) to 12 s (64 k-points) on 16 vCPUs (AMD EPYC), summing to 33 s.", "BLYP relaxation (16 atoms, 150 k-points, 5 steps): 31 s on 4 vCPUs (AMD EPYC).", "BLYP single point with band energies, 2 runs (16 atoms, 144 k-points): 11 s (bands at 90 k-points) and 13 s (bands at 285 k-points) on 16 vCPUs (AMD EPYC).", "BLYP single point with band energies, 2 runs (16 atoms, 144 k-points): 18 s (bands at 37 k-points) and 20 s (bands at 21 k-points) on 4 vCPUs (AMD EPYC).", "Together these used 33 vCPU-minutes."]}}